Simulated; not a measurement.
{"formula": "Sc6SnGe2Te3", "space_group": "C2/m", "property": "orbital make-up of the electronic states", "method": {"name": "r²SCAN, with Löwdin's projections of the states", "program": "our DFT code", "known_error": "In our tests on 61 crystals, our DFT code and VASP agreed within 0.05 eV on a centre and 1 point on a share nine times in ten, but another choice of orbitals often changes a share by 10 to 60% of itself, and typically moves a centre by 0.1 eV, or by 0.3 for an early metal's d and 0.7 for a metal's p."}, "notes": ["Our DFT code projects the states on free atoms' orbitals, made orthogonal by Löwdin's method, and our own script averages over energy, so counts and shares are approximate.", "A shell's centre is the mean energy of the middle 80% of its filled states, over all its element's atoms, and its marks are the means around their 10% and 90% points. Its count includes its share of the bonds, so a formally empty shell has one too.", "Energies are from the Fermi level, and states are counted down to −17 eV. A shell may have gaps between its marks, so its centre is a mean and needn't be a level. Weight in a distant band can pull a mark far out, and the centre too.", "Densities of states are of both spins, and are converged to about 5%, except beside narrow peaks and in dips. Those at the Fermi level are averaged over about 0.1 eV, so beside a steep edge they take in its tail.", "The rest of the states lies in shells that aren't named, such as most elements' outer s, or in no orbital, as between the atoms. Most metals' empty p shells aren't projected on, so their neighbours' counts and shares take in part of that weight.", "The d shell of Sc is wide enough to take in part of the neighbours' states, so its weight in the filled states and at the Fermi level can be too high.", "These states are calculated without spin–orbit coupling, which would split Sn 5p and Te 5p."], "structure": {"cell": {"a": 17.906, "b": 4.05, "c": 8.257, "beta": 104.11}, "sites": [["Sc", "4i", 0.1664, 0, 0.1099], ["Sc", "4i", 0.1753, 0, 0.5658], ["Sc", "4i", 0.49, 0, 0.7507], ["Sn", "2a", 0, 0, 0], ["Ge", "4i", 0.3322, 0, 0.6637], ["Te", "2c", 0, 0, 0.5], ["Te", "4i", 0.3353, 0, 0.167]], "relaxed_in": "r²SCAN", "starting_structure": "a calculated one from the Alexandria database"}, "values": {"filled_shells": {"Sc 3d": {"electrons_per_atom": 1.8, "centre_eV": -2.09, "lower_mark_eV": -6.1, "upper_mark_eV": -0.6}, "Sn 5s": {"electrons_per_atom": 1.5, "centre_eV": -7.24, "lower_mark_eV": -7.8, "upper_mark_eV": -5.4}, "Sn 5p": {"electrons_per_atom": 3.3, "centre_eV": -1.62, "lower_mark_eV": -4.0, "upper_mark_eV": -0.6}, "Ge 4s": {"electrons_per_atom": 1.5, "centre_eV": -8.2, "lower_mark_eV": -8.7, "upper_mark_eV": -6.7}, "Ge 4p": {"electrons_per_atom": 3.5, "centre_eV": -1.75, "lower_mark_eV": -3.7, "upper_mark_eV": -0.8}, "Te 5s": {"electrons_per_atom": 1.7, "centre_eV": -11.96, "lower_mark_eV": -12.5, "upper_mark_eV": -10.8}, "Te 5p": {"electrons_per_atom": 4.7, "centre_eV": -3.59, "lower_mark_eV": -4.9, "upper_mark_eV": -2.0}}, "states_at_the_fermi_level_per_eV_per_atom": 0.16, "mean_states_per_eV_per_atom_in_ranges_from_the_fermi_level": {"−1.5 to 0 eV": 0.6, "−0.3 to 0 eV": 0.18, "0 to 0.3 eV": 0.17, "0 to 1.5 eV": 0.5}, "shares_at_the_fermi_level_percent": {"Sc 3d": 68, "Sn 5p": 10, "Te 5p": 9, "Ge 4p": 8, "the rest": 4}, "states_at_the_fermi_level_per_eV_per_atom_of_its_element": {"Sc 3d": 0.23, "Sn 5s": 0.001, "Sn 5p": 0.2, "Ge 4s": 0.001, "Ge 4p": 0.081, "Te 5s": 0.001, "Te 5p": 0.06}}, "ground_state": {"method": "r²SCAN", "program": "our DFT code", "energy_above_hull_meV_per_atom": 33, "magnetic_order": "none"}, "notes_on_the_results": {"notes": ["Within 1.5 eV of the Fermi level the density of states, per eV and atom and averaged over about 0.1 eV, is highest (1.02) at the upper end of that range. Within 1.5 eV of the Fermi level it is lowest (0.15) at +0.05 eV."]}, "run_times": {"this_property": ["Our DFT code, r²SCAN single point with density of states (12 atoms, 405 k-points, 2,312-point k-mesh for the density of states): 95 s on 16 vCPUs (AMD EPYC)."]}}